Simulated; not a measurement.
{"formula": "IO2F", "space_group": "P2_12_12_1", "property": "lattice thermal conductivity", "of": {"temperature_K": 600}, "method": {"name": "the phonons' Boltzmann equation with three-phonon, four-phonon and isotope scattering, and wave-like tunnelling between branches, on forces from r²SCAN+rVV10", "program": "The DFT code, phono3py 4.13 and FourPhonon 1.3, with our own scripts for the force constants", "known_error": "Our test against measurement left out runs that failed such a check."}, "notes": ["Wavevectors q are in the reciprocal axes of the conventional cell.", "The values leave out spin–orbit coupling.", "The remaining notes are on the crystal's structure and ground state.", "The gap of a halide in r²SCAN+rVV10 is typically 25 to 35% too narrow, by our tests.", "With spin–orbit coupling a gap in r²SCAN+rVV10 is usually too narrow, so it needn't be nearer the real one than the gap without."], "caution": "Some of these results are doubtful; see the notes after them.", "structure": {"cell": {"a": 5.341, "b": 5.613, "c": 7.572}, "sites": [["I", "4a", 0.2092, 0.1071, 0.1677], ["O", "4a", 0.0696, 0.4479, 0.2567], ["O", "4a", 0.1031, 0.1682, 0.9488], ["F", "4a", 0.1313, 0.1793, 0.5808]], "relaxed_in": "r²SCAN+rVV10", "starting_structure": "a measured one from the Crystallography Open Database"}, "values": {"conductivity_W_per_m_K": null}, "ground_state": {"method": "r²SCAN+rVV10", "program": "dft", "energy_above_hull_meV_per_atom": 0, "magnetic_order": "none"}, "notes_on_the_results": {"notes": ["The conductivity isn't settled, since much of the heat would pass by tunnelling between modes, which this method overestimates in a crystal of weakly bound layers, chains or molecules.", "The solution itself came to 1.19 W/(m K), as a mean over directions. That and the figures below may be far off, and count as no values. The force constants were fitted to the forces in 86 randomly displaced supercells, with Born charges found by perturbation theory with r²SCAN.", "By direction, the solution came to 0.96 W/(m K) along a, 1.36 along b and 1.24 along c. The lowest isn't settled, since much of it is tunnelling between modes, which this method overestimates across weakly bound layers or chains. The middle principal value, 1.24, may be too high, since 30% of it is tunnelling between modes, which this method overestimates across weakly bound chains or molecules.", "The heat capacity is 2.72 MJ/(m³ K). In displacements as large as classical thermal motion's, the cubic forces are 22% of the harmonic ones. The strongest bonds set that figure, which says little of a loosely held atom. Over all the modes, most of which carry little heat, the phonons' widths are on average 5.4% of their frequencies. Four-phonon collisions make 17% of the scattering of those that carry the heat.", "Half of the heat is carried by phonons below 49 cm⁻¹, and nine tenths below 369, in a spectrum that reaches 854 and whose widest gap runs from 405 to 498. Half is carried by free paths of over 4.4 nm, in modes that hold 2.0% of the heat capacity. Half is carried by phonons that are faster than 1.9 km/s, and half by those that live longer than 2.4 ps. These medians follow whichever modes still carry the heat, so more scattering can raise them.", "By frequency, in steps of 100 cm⁻¹ from zero, the shares of the heat are 75, 6, 6, 4, 0, 1, 2 and 4%, with 2% above 800. By branch, counted from the lowest at each wavevector, the first 6 carry 26, 21, 17, 3, 5 and 3%, and the other 42 together 26%.", "These are the 8 modes with the largest shares of the heat on this mesh of 405 wavevectors, each with its number of equivalent wavevectors, its frequency, speed and lifetime, and their joint share: branch 3 at q = (0, 1/9, 0), ×2, 23 cm⁻¹, 3.4 km/s, 13 ps, 2.4%; branch 3 at q = (1/9, 1/9, 1/5), ×8, 46 cm⁻¹, 3.2 km/s, 2.8 ps, 1.8%; branch 3 at q = (0, 1/9, 1/5), ×4, 39 cm⁻¹, 3.4 km/s, 4.2 ps, 1.7%; branch 1 at q = (1/9, 1/9, 0), ×4, 14 cm⁻¹, 1.6 km/s, 22 ps, 1.7%; branch 2 at q = (1/9, 0, 0), ×2, 18 cm⁻¹, 2.6 km/s, 14 ps, 1.6%; branch 1 at q = (1/9, 1/9, 1/5), ×8, 24 cm⁻¹, 1.9 km/s, 6.1 ps, 1.4%; branch 3 at q = (0, 0, 1/5), ×2, 30 cm⁻¹, 3.4 km/s, 5.0 ps, 1.4%; branch 3 at q = (1/9, 1/9, 0), ×4, 34 cm⁻¹, 3.3 km/s, 4.1 ps, 1.4%. The modes nearest Γ also stand for the longer waves that the mesh misses, so their shares, and those of the lowest frequencies, depend on the mesh. The four-phonon rates are sampled at random, so the lifetime and share of a mode that is scattered mostly that way can be far off.", "It would be 19% higher without four-phonon scattering, the same with one isotope of each element, and the same by relaxation times. Tunnelling between modes gives 29% of it, or 0.34 W/(m K), which is left out of the shares of the heat above. Our own correction for the longest sound waves, which phono3py's mesh samples poorly, gives 7% of the conductivity. In grains of 100 nm, whose walls scatter every phonon, it is 1.12 W/(m K), or 94% as much. That includes 0.34 W/(m K) of tunnelling, which was calculated again with the walls' scattering added to the modes' widths. Of the heat in those grains, tunnelling aside, half is carried below 51 cm⁻¹ and nine tenths below 401, and the lowest three branches carry 61%. Tunnelling isn't calculated again for the mean values without four-phonon scattering and with one isotope of each element, but is held at 0.34 W/(m K).", "By the fitted force constants, the lowest optical mode at Γ is 70 cm⁻¹, moving the atoms mostly along b, with 80% of its kinetic energy on I and 12% on F; and the lowest mode of the waves that double the cell, at q = (1/2, 1/2, 0), is 43 cm⁻¹, with 76% of its kinetic energy on I, 13% on O and 11% on F. A mode can be low because its atoms are heavy, so these shares needn't show which atom is held most loosely.", "At 600 K its phonons are strongly damped. Heat then also shifts their frequencies, which is left out, and can change the value by a third or more.", "A separate calculation of its harmonic spectrum, by frozen waves, found no imaginary mode at its own wavevectors.", "The remaining notes are on the crystal's structure and ground state.", "An estimate puts this formula's other structure higher. It rests on a stored DFT result in the DFT code's r²SCAN, shifted by a fit to the scale of the DFT code's r²SCAN+rVV10. Only the shift depends on a structure that a learned potential relaxed."]}, "run_times": {"this_property": ["Drawing of randomly displaced supercells: 2 s on 4 vCPUs (AMD EPYC).", "r²SCAN+rVV10 single point, 90 runs: from 5 s (48 atoms, 6 k-points) to 31 s (80 atoms, 6 k-points) on 16 vCPUs, summing to 19 min.", "r²SCAN DFPT permittivity and Born charges with their ground state (16 atoms, 36 k-points, further k-points of its own for the field's response): 16 s on 16 vCPUs (AMD EPYC).", "phono3py and FourPhonon, phonon Boltzmann transport with three-phonon scattering and randomly sampled four-phonon processes, after a fit of force constants to given forces (16 atoms, 405 three-phonon q-points): 4.7 min on 16 vCPUs (Intel Xeon).", "Together these used 6.5 vCPU-hours."]}}